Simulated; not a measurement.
{"formula": "CsTa2S4", "space_group": "Pnnm", "property": "plasma frequency and Fermi velocity", "method": {"name": "r²SCAN+rVV10", "program": "The DFT code and BoltzTraP2 26.3.1", "known_error": "In our tests on 28 metals, its plasma frequencies missed the measured ones by 13% in the median and were mostly too high, most of all in the magnets Fe and FeSn, at 1.7 and 2.6 times the measured."}, "notes": ["BoltzTraP2 interpolated the bands from 1980 irreducible k-points. The sums over the Fermi surface are at 300 K, without spin–orbit coupling. The plasma frequency is Drude's, unscreened. All electrons are taken to have one mean free path λ, which isn't calculated. Correlations that make electrons heavier are left out."], "caution": "Some of these results are doubtful; see the notes after them.", "structure": {"cell": {"a": 5.758, "b": 17.299, "c": 3.42}, "sites": [["Cs", "2a", 0, 0, 0], ["Ta", "4g", 0.0151, 0.2501, 0], ["S", "4g", 0.3493, 0.3382, 0], ["S", "4g", 0.3514, 0.1608, 0]], "relaxed_in": "r²SCAN+rVV10", "starting_structure": "a calculated one, made by putting other elements into a structure from the Materials Project or the Crystallography Open Database and relaxing it with the learned potential PET-OMat"}, "values": {"plasma_frequency_eV": 2.26, "rms_fermi_velocity_1e5_m_per_s": 3.82, "resistivity_times_mean_free_path_1e-16_ohm_m2": 37.1, "lowest_plasma_frequency_eV": 0.18, "highest_plasma_frequency_eV": 2.85, "resistivity_times_mean_free_path_along_best_axis_1e-16_ohm_m2": 23.4, "resistivity_times_mean_free_path_along_worst_axis_1e-16_ohm_m2": null}, "ground_state": {"method": "r²SCAN+rVV10", "program": "dft", "energy_above_hull_meV_per_atom": 0, "magnetic_order": "none"}, "notes_on_the_results": {"notes": ["The plasma frequency is 2.85 eV along a, 2.67 along c and 0.18 along b, with a root mean square of 2.26. On their own k-mesh, these sums have 0.33 states per eV and atom at the Fermi level.", "The resistivity times λ is 23.4 × 10⁻¹⁶ Ω m² along a, 26.3 along c and 5300 along b, with a harmonic mean of 37.1. A product of over 999 isn't given as a value, since it is only rough, and the k-mesh's noise can make it far too low.", "A plasma frequency under 0.2 eV may be mostly the k-mesh's noise."]}, "run_times": {"this_property": ["r²SCAN+rVV10 single point with band energies, 10 runs (14 atoms, 144 k-points): from 12 s (bands at 120 k-points) to 41 s (bands at 990 k-points) on 16 vCPUs (Intel Xeon), summing to 4.3 min.", "BoltzTraP2, band interpolation and Boltzmann transport, 5 runs (14 atoms, 4 bands): from 2 s (297 irreducible k-points) to 20 s (1,980 irreducible k-points) on 4 vCPUs (AMD EPYC), summing to 33 s.", "Together these used 72 vCPU-minutes."]}}